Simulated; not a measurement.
{"formula": "LaYTe3", "space_group": "Cmcm", "property": "band gap under pressure", "method": {"name": "r²SCAN+rVV10, from cells of slightly less and more volume with the shape and atoms relaxed, at 0 K", "program": "dft", "known_error": "In our tests of r²SCAN on nine mostly stiff crystals without moments, the gap's dE/d ln V was on average 1.0 eV from the measured one and its dE/dP 7 meV per GPa, though a soft crystal's error per GPa can be many times that."}, "notes": ["The remaining notes are on the crystal's structure and ground state.", "With spin–orbit coupling a gap in r²SCAN+rVV10 is usually too narrow, so it needn't be nearer the real one than the gap without."], "caution": "Some of these results are doubtful; see the notes after them.", "structure": {"cell": {"a": 4.362, "b": 14.216, "c": 10.85}, "sites": [["La", "4c", 0, 0.25, 0.25], ["Y", "4a", 0, 0, 0], ["Te", "4c", 0, 0.9134, 0.25], ["Te", "8f", 0, 0.3549, 0.562]], "relaxed_in": "r²SCAN+rVV10", "starting_structure": "a calculated one from the Alexandria database"}, "values": {"gap_slope_with_pressure_meV_per_GPa": -50.5, "gap_slope_with_log_volume_eV": 2.65, "least_direct_gap_slope_with_log_volume_eV": 1.74, "hydrostatic_bulk_modulus_GPa": 52.4}, "ground_state": {"method": "r²SCAN+rVV10", "program": "dft", "energy_above_hull_meV_per_atom": 5, "band_gap_eV": 0.31, "band_gap_with_spin_orbit_eV": 0.14, "magnetic_order": "none"}, "notes_on_the_results": {"notes": ["With 1% less and more volume (steps of 0.01 in ln V), and the shape and atoms relaxed, the pressure changes by +0.54 and −0.51 GPa, which is a bulk modulus of 52.4 GPa. Each 1% of volume changes a by 0.30%, b by 0.41% and c by 0.29%.", "The r²SCAN+rVV10 gap changes by −27 meV when squeezed and by +26 meV when stretched, so dE/d ln V is 2.65 eV and dE/dP is −50.5 meV per GPa.", "The least direct gap changes by −18 meV when squeezed and by +17 meV when stretched, so its dE/d ln V is 1.74 eV and its dE/dP is −33.1 meV per GPa.", "Spin–orbit coupling more than halves the gap in r²SCAN+rVV10, so these values, which leave it out, may be far off.", "The remaining notes are on the crystal's structure and ground state.", "In r²SCAN+rVV10, a gap as narrow as this crystal's is often half the real one, or less."]}, "run_times": {"this_property": ["r²SCAN+rVV10 relaxation in a fixed cell, 6 runs (10 atoms, 108 k-points): from 9 s (1 step) to 19 s (3 steps) on 16 vCPUs (AMD EPYC), summing to 82 s.", "r²SCAN+rVV10 single point with band energies, 3 runs (10 atoms, 80 k-points, bands at 56 k-points): 10 to 12 s each on 16 vCPUs (AMD EPYC), summing to 32 s.", "Together these used 30 vCPU-minutes."]}}